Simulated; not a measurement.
{"formula": "TlEuMnS3", "space_group": "P2_1/m", "property": "magnetic ground state among collinear orders", "method": {"name": "r²SCAN", "program": "dft", "known_error": "On metals of V to Ni other than oxides and halides in our tests, it told rightly whether a magnet has a net moment or is an antiferromagnet in 82 of 96, made strong magnets' net moments 14% too large on average, and gave moments to 13 of 22 that have no magnetic order. Its competing phases and elements may have used any of our builds. Put on one zero, their energies agreed within 0.13 meV per atom in nine of ten, but about one magnetic run in fifty ended in another state."}, "notes": ["The moments are spins alone, and a site's is that within a sphere whose radius is about 0.4 of its atom's shortest bond.", "A label such as S2 counts that element's sites, in the structure's order.", "The values with spin–orbit coupling rest on a further run, with no atom moved and the spins started along c. All the others leave it out.", "r²SCAN can make the volume of a compound of divalent Eu 5% too small.", "Plain r²SCAN's moments in the antiferromagnetic metals that we tested were about right where the measured ones are large, but 1 to 2 μB too high where those are about 2 μB or less. Plain r²SCAN also gives moments, small or large, to many metals that have no magnetic order."], "caution": "Some of these results are doubtful; see the notes after them.", "structure": {"cell": {"a": 7.14, "b": 4.49, "c": 9.299, "beta": 105.96}, "sites": [["Tl", "2e", 0.1445, 0.25, 0.1647], ["Eu", "2e", 0.7269, 0.25, 0.4256], ["Mn", "2e", 0.3844, 0.25, 0.8606], ["S", "2e", 0.0685, 0.25, 0.6777], ["S", "2e", 0.5477, 0.25, 0.6661], ["S", "2e", 0.6605, 0.25, 0.0741]], "relaxed_in": "r²SCAN", "starting_structure": "a calculated one from the Open Quantum Materials Database"}, "values": {"magnetic_order": "antiferromagnetic", "kind_of_order_is_decided_in_this_method": true, "net_moment_μB_per_formula_unit": 0.0, "site_moments_μB": {"Eu": [6.59, -6.59], "Mn": [3.76, -3.76], "S2": [0.06, -0.06], "S3": [0.04, -0.04]}, "with_spin_orbit": {"sizes_of_spin_moments_μB": {"Eu": 6.55, "Mn": 3.76}}, "without_it_on_the_same_k_points": {"sizes_of_spin_moments_μB": {"Eu": 6.59, "Mn": 3.76}}, "list_of_orders": [{"order": "the ground state's order (spins opposed in all of the Mn–Mn pairs at 3.55 Å, none at 4.48 Å, all at 7.01 Å and all of the Eu–Eu pairs at 4.38 Å)", "energy_meV_per_magnetic_atom": -11.8}, {"order": "spins opposed in none of the Mn–Mn pairs at 3.55 Å, none at 4.48 Å, none at 7.01 Å and all of the Eu–Eu pairs at 4.38 Å", "energy_meV_per_magnetic_atom": -6.7}, {"order": "spins opposed in all of the Mn–Mn pairs at 3.55 Å, none at 4.48 Å, none at 7.01 Å and none of the Eu–Eu pairs at 4.38 Å", "energy_meV_per_magnetic_atom": -5.5}, {"order": "parallel spins", "energy_meV_per_magnetic_atom": 0}, {"order": "Eu opposed to Mn", "energy_meV_per_magnetic_atom": 9.1}, {"order": "spins opposed in half of the Mn–Mn pairs at 3.55 Å, all at 4.48 Å, half at 7.01 Å and half of the Eu–Eu pairs at 4.38 Å", "energy_meV_per_magnetic_atom": 29}]}, "ground_state": {"method": "r²SCAN", "program": "dft", "energy_above_hull_meV_per_atom": 30}, "notes_on_the_results": {"notes": ["By their coarse meshes of k-points, the list's energies can be several meV off.", "Mn spins are opposed in all of the Mn–Mn pairs at 3.48 Å and in none at 4.49 Å. Eu spins are opposed in all of the Eu–Eu pairs at 4.38 Å and in all at 4.46 Å. The spins form alternating (010) layers, 2.2 Å apart. The pairs of Mn spins that S bridges at over 140° are Mn–S–Mn at 4.49 Å (143°), all parallel.", "This is the lowest state found from 26 collinear starts. The list's distances and energies, per Eu or Mn atom, are from rougher runs with fewer k-points, on the structure relaxed from parallel spins. With the two compared states relaxed and with the full k-points, this state lies 15.0 meV per Eu or Mn atom below parallel spins. The list leaves out further states, from −4.1 up.", "r²SCAN puts europium's filled 4f states too high, which often closes a gap. In that functional the crystal's electrons nearly fill whole bands, so the real one may well be a semiconductor."]}}